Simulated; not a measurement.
{"formula": "MgMnCo", "space_group": "P4mm", "property": "orbital make-up of the electronic states", "method": {"name": "r²SCAN, with Löwdin's projections of the states", "program": "our DFT code", "known_error": "In our tests on 61 crystals, our DFT code and VASP agreed within 0.05 eV on a centre and 1 point on a share nine times in ten, but another choice of orbitals often changes a share by 10 to 60% of itself, and typically moves a centre by 0.1 eV, or by 0.3 for an early metal's d and 0.7 for a metal's p."}, "notes": ["Our DFT code projects the states on free atoms' orbitals, made orthogonal by Löwdin's method, and our own script averages over energy, so counts and shares are approximate.", "A shell's centre is the mean energy of the middle 80% of its filled states, over all its element's atoms, and its marks are the means around their 10% and 90% points. Its count includes its share of the bonds, so a formally empty shell has one too.", "Energies are from the Fermi level, and states are counted down to −12 eV. A shell may have gaps between its marks, so its centre is a mean and needn't be a level. Weight in a distant band can pull a mark far out, and the centre too.", "Densities of states are of both spins, and are converged to about 5%, except beside narrow peaks and in dips. Those at the Fermi level are averaged over about 0.1 eV, so beside a steep edge they take in its tail.", "The rest of the states lies in shells that aren't named, such as most elements' outer s, or in no orbital, as between the atoms. Most metals' empty p shells aren't projected on, so their neighbours' counts and shares take in part of that weight.", "The remaining notes are on the crystal's structure and ground state.", "r²SCAN puts the magnetic metals Cr, Fe and Co too low in energy beside many of their compounds, so one that has been made can seem unstable, most of all where that element is among its competing phases.", "r²SCAN can give a metal moments that are too large, or that the real one lacks, and can choose the wrong order.", "r²SCAN's large moments on Mn made several metals' volumes over 5% too large in our tests."], "caution": "The crystal's structure or ground state is in some doubt; see the notes after the results.", "values": {"filled_shells": {"Mn 3d": {"electrons_per_atom": 5.8, "centre_eV": -2.22, "lower_mark_eV": -4.0, "upper_mark_eV": -0.7}, "Co 3d": {"electrons_per_atom": 8.0, "centre_eV": -1.65, "lower_mark_eV": -3.5, "upper_mark_eV": -0.5}}, "states_at_the_fermi_level_per_eV_per_atom": 0.53, "mean_states_per_eV_per_atom_in_ranges_from_the_fermi_level": {"−1.5 to 0 eV": 1.49, "−0.3 to 0 eV": 0.55, "0 to 0.3 eV": 0.39, "0 to 1.5 eV": 0.4}, "shares_at_the_fermi_level_percent": {"Co 3d": 42, "Mn 3d": 34, "the rest": 24}, "states_at_the_fermi_level_per_eV_per_atom_of_its_element": {"Mn 3d": 0.54, "Co 3d": 0.66}}, "structure": {"cell": {"a": 2.992, "c": 9.814}, "sites": [["Mg", "1a", 0, 0, 0], ["Mg", "1b", 0.5, 0.5, 0.2385], ["Mn", "1a", 0, 0, 0.4356], ["Mn", "1a", 0, 0, 0.7123], ["Co", "1b", 0.5, 0.5, 0.5635], ["Co", "1b", 0.5, 0.5, 0.8429]], "relaxed_in": "r²SCAN", "starting_structure": "a calculated one from the Alexandria database"}, "ground_state": {"method": "r²SCAN", "program": "our DFT code", "energy_above_hull_meV_per_atom": 120, "magnetic_order": "antiferromagnetic", "kind_of_order_is_decided_in_this_method": false}, "notes_on_the_results": {"notes": ["Within 1.5 eV of the Fermi level the density of states, per eV and atom and averaged over about 0.1 eV, is highest (1.95) at −1.00 eV. Within 1.5 eV of the Fermi level it is lowest (0.29) at +0.75 eV.", "The remaining notes are on the crystal's structure and ground state.", "The magnetic order is undecided, since the lowest states are too close to rank with confidence."]}, "run_times": {"this_property": ["Our DFT code, r²SCAN single point with density of states (12 atoms, 432 k-points, 1,936-point k-mesh for the density of states, spin-polarised): 73 s on 16 vCPUs (AMD EPYC)."]}}